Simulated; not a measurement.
{"formula": "KHoMo2O8", "space_group": "Pbcn", "property": "lattice thermal conductivity", "of": {"temperature_K": 300}, "method": {"name": "the phonons' Boltzmann equation with three-phonon, four-phonon and isotope scattering, and wave-like tunnelling between branches, on forces from r²SCAN", "program": "Our DFT code, phono3py 4.13 and FourPhonon 1.3, with our own scripts for the force constants", "known_error": "Our test against measurement left out runs that failed such a check."}, "notes": ["Wavevectors q are in the reciprocal axes of the conventional cell.", "Our tests of these vibrations against measurement had no crystal with a partly filled 4f shell in the core.", "The remaining notes are on the crystal's structure and ground state.", "Ho is calculated as trivalent, with its 4f electrons held in the core, so their moment and levels are left out. Its PAW file is pslibrary's, regenerated with an added f projector that was set by agreement with VASP.", "The gap in r²SCAN is usually too narrow, but the 4f levels that are left out, above all Pr's and Tb's, can really lie inside a wide gap, and make the real one narrower still."], "caution": "Some of these results are doubtful; see the notes after them.", "structure": {"cell": {"a": 5.051, "b": 18.517, "c": 7.89}, "sites": [["K", "4c", 0, 0.2258, 0.25], ["Ho", "4c", 0, 0.996, 0.25], ["Mo", "8d", 0.0206, 0.3997, 0.5102], ["O", "8d", 0.1065, 0.3134, 0.9839], ["O", "8d", 0.233, 0.403, 0.3325], ["O", "8d", 0.2414, 0.4073, 0.6863], ["O", "8d", 0.2486, 0.0342, 0.503]], "relaxed_in": "r²SCAN", "starting_structure": "a measured one from the Crystallography Open Database"}, "values": {"conductivity_W_per_m_K": null}, "ground_state": {"method": "r²SCAN", "program": "our DFT code", "energy_above_hull_meV_per_atom": 0, "magnetic_order_without_4f_moments": "none"}, "notes_on_the_results": {"notes": ["The conductivity isn't settled, since the mesh of phonons is too coarse for it.", "The solution itself came to 1.37 W/(m K), as a mean over directions. That and the figures below may be far off, and count as no values. The force constants were fitted to the forces in 36 randomly displaced supercells, with Born charges found by perturbation theory in our DFT code with r²SCAN.", "By direction, the solution came to 1.73 W/(m K) along a, 0.70 along b and 1.68 along c.", "The heat capacity is 2.04 MJ/(m³ K). In displacements as large as classical thermal motion's, the cubic forces are 15% of the harmonic ones. The strongest bonds set that figure, which says little of a loosely held atom. Over all the modes, most of which carry little heat, the phonons' widths are on average 4.1% of their frequencies. Four-phonon collisions make 12% of the scattering of those that carry the heat.", "Half of the heat is carried by phonons below 45 cm⁻¹, and nine tenths below 314, in a spectrum that reaches 968 and whose widest gap runs from 465 to 694. Half is carried by free paths of over 7.0 nm, in modes that hold 1.4% of the heat capacity. Half is carried by phonons that are faster than 2.0 km/s, and half by those that live longer than 3.6 ps. These medians follow whichever modes still carry the heat, so more scattering can raise them. Those figures are of the mean over directions. In the worst one, half of the heat is carried by modes that hold 0.05% of the heat capacity, and the carriers' velocities have a median component that way of 1.4 km/s, and their lifetimes a median of 19 ps. In the best, those are 0.28%, 1.8 km/s and 6.0 ps.", "By frequency, in steps of 100 cm⁻¹ from zero, the shares of the heat are 74, 9, 5, 4, 2, 0, 0 and 2%, with 3% above 800. By branch, counted from the lowest at each wavevector, the first 6 carry 15, 8, 9, 8, 15 and 12%, and the other 138 together 35%.", "These are the 8 modes with the largest shares of the heat on this mesh of 105 wavevectors, each with its number of equivalent wavevectors, its frequency, speed and lifetime, and their joint share: branch 5 at q = (1/7, 1/3, 0), ×4, 45 cm⁻¹, 4.1 km/s, 12 ps, 7.7%; branch 6 at q = (1/7, 0, 0), ×2, 44 cm⁻¹, 4.5 km/s, 12 ps, 6.0%; branch 1 at q = (0, 1/3, 0), ×2, 9 cm⁻¹, 1.4 km/s, 160 ps, 4.3%; branch 1 at q = (1/7, 0, 0), ×2, 14 cm⁻¹, 2.1 km/s, 34 ps, 3.6%; branch 3 at q = (1/7, 1/3, 1/5), ×8, 33 cm⁻¹, 2.2 km/s, 7.7 ps, 2.5%; branch 6 at q = (1/7, 1/3, 0), ×4, 45 cm⁻¹, 3.4 km/s, 8.0 ps, 2.2%; branch 5 at q = (0, 0, 1/5), ×2, 32 cm⁻¹, 3.6 km/s, 7.0 ps, 2.0%; branch 4 at q = (0, 1/3, 0), ×2, 17 cm⁻¹, 2.7 km/s, 20 ps, 2.0%. The modes nearest Γ also stand for the longer waves that the mesh misses, so their shares, and those of the lowest frequencies, depend on the mesh.", "It would be 11% higher without four-phonon scattering, 2% higher with one isotope of each element, and 1% lower by relaxation times, which treat every collision as resisting the flow. Tunnelling between modes gives 28% of it, or 0.39 W/(m K), which is left out of the shares of the heat above. Our own correction for the longest sound waves, which phono3py's mesh samples poorly, gives 11% of the conductivity. In grains of 100 nm, whose walls scatter every phonon, it is 1.20 W/(m K), or 88% as much. That includes 0.39 W/(m K) of tunnelling, which was calculated again with the walls' scattering added to the modes' widths. Of the heat in those grains, tunnelling aside, half is carried below 47 cm⁻¹ and nine tenths below 345, and the lowest three branches carry 28%. With tunnelling, the conductivity within such a grain is 1.43 W/(m K) along a, 0.56 along b and 1.60 along c. Tunnelling isn't calculated again for the mean values without four-phonon scattering and with one isotope of each element, but is held at 0.39 W/(m K).", "By the fitted force constants, the lowest optical mode at Γ is 18 cm⁻¹, moving the atoms mostly along a, with 37% of its kinetic energy on Mo, 34% on Ho and 24% on O; and the lowest mode of the waves that double the cell, at q = (0, 1/2, 0), is 13 cm⁻¹, moving the atoms mostly along a, with 37% of its kinetic energy on Mo, 32% on Ho and 24% on O. Under 40 cm⁻¹ the fit can be off by tens of cm⁻¹, and can hide a weak instability. A mode can be low because its atoms are heavy, so these shares needn't show which atom is held most loosely.", "At 300 K its phonons are strongly damped. Heat then also shifts their frequencies, which is left out, and can change the value by a third or more. The 4f levels of Ho, which scatter phonons and hold heat in a real crystal, are left out.", "A separate calculation of its harmonic spectrum, by frozen waves, found no imaginary mode at its own wavevectors."]}, "run_times": {"this_property": ["Drawing of randomly displaced supercells: 4 s on 4 vCPUs (AMD EPYC).", "Our DFT code, r²SCAN single point, 40 runs: from 21 s (144 atoms, 2 k-points) to 1.9 min (240 atoms, 2 k-points) on 16 vCPUs, summing to 31 min.", "Our DFT code, r²SCAN DFPT permittivity and Born charges with their ground state (48 atoms, 18 k-points): 13 min on 16 vCPUs (Intel Xeon).", "phono3py and FourPhonon, phonon Boltzmann transport with three-phonon scattering and randomly sampled four-phonon processes, after a fit of force constants to given forces (48 atoms, 105 three-phonon q-points): 11 min on 16 vCPUs (AMD EPYC).", "Together these used 15 vCPU-hours."]}}